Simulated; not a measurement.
{"formula": "Hf3Ni2Zn3", "space_group": "P-62m", "property": "plasma frequency and Fermi velocity", "method": {"name": "r²SCAN", "program": "The DFT code and BoltzTraP2 26.3.1", "known_error": "In our tests on 28 metals, its plasma frequencies missed the measured ones by 13% in the median and were mostly too high, most of all in the magnets Fe and FeSn, at 1.7 and 2.6 times the measured."}, "notes": ["BoltzTraP2 interpolated the bands from 336 irreducible k-points. The sums over the Fermi surface are at 300 K, without spin–orbit coupling. The plasma frequency is Drude's, unscreened. All electrons are taken to have one mean free path λ, which isn't calculated. Correlations that make electrons heavier are left out."], "structure": {"cell": {"a": 6.697, "c": 3.341}, "sites": [["Hf", "3f", 0.4161, 0, 0], ["Ni", "2d", "1/3", "2/3", 0.5], ["Zn", "3g", 0.7695, 0, 0.5]], "relaxed_in": "r²SCAN", "starting_structure": "a calculated one from the Alexandria database"}, "values": {"plasma_frequency_eV": 4.25, "rms_fermi_velocity_1e5_m_per_s": 3.71, "resistivity_times_mean_free_path_1e-16_ohm_m2": 10.9, "lowest_plasma_frequency_eV": 3.44, "highest_plasma_frequency_eV": 5.52, "resistivity_times_mean_free_path_along_best_axis_1e-16_ohm_m2": 6.37, "resistivity_times_mean_free_path_along_worst_axis_1e-16_ohm_m2": 16.8}, "ground_state": {"method": "r²SCAN", "program": "dft", "energy_above_hull_meV_per_atom": 39, "magnetic_order": "none"}, "notes_on_the_results": {"notes": ["The plasma frequency is 3.44 eV in the ab plane and 5.52 along c, with a root mean square of 4.25. On their own k-mesh, these sums have 0.82 states per eV and atom at the Fermi level.", "The resistivity times λ is 16.8 × 10⁻¹⁶ Ω m² in the ab plane and 6.37 along c, with a harmonic mean of 10.9."]}, "run_times": {"this_property": ["r²SCAN single point with band energies, 2 runs (8 atoms, 432 k-points): 23 s (bands at 64 k-points) and 40 s (bands at 154 k-points) on 4 vCPUs (AMD EPYC).", "r²SCAN single point with band energies, 3 runs (8 atoms, 432 k-points): from 17 s (bands at 336 k-points) to 20 s (bands at 320 k-points) on 16 vCPUs (AMD EPYC), summing to 56 s.", "BoltzTraP2, band interpolation and Boltzmann transport, 3 runs (8 atoms, 6 bands): from 4 s (64 irreducible k-points) to 4 s (336 irreducible k-points) on 4 vCPUs (AMD EPYC), summing to 12 s.", "Together these used 20 vCPU-minutes."]}}